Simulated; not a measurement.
{"formula": "C17H13ClFNO3", "space_group": "P-1", "property": "effective masses", "method": {"name": "r²SCAN+rVV10 without spin–orbit coupling or phonons, as the bare bands' conductivity masses, averaged over each edge's carriers at 300 K", "program": "The DFT code and BoltzTraP2 26.3.1"}, "notes": ["A carrier's mass is the harmonic mean over directions.", "The distance to the next band is the least at one k-point, among the states within 0.1 eV of the edge.", "A density-of-states mass gives the effective density of states at 300 K, and can lie under the conductivity mass where a band isn't parabolic.", "Values are capped at 50 mₑ. A heavier mass is only rough, and the interpolation's noise can make it far too light.", "Coordinates of k are in the reciprocal axes of the conventional cell."], "caution": "The crystal's structure or ground state is in some doubt; see the notes after the results.", "values": {"electron_mass_mₑ": 12, "electron_masses_by_direction_mₑ": {"at 2° from b": 4.5, "at 24° from a": "over 50", "at 12° from the normal to the ab plane": "over 50"}, "electron_density_of_states_mass_mₑ": 9.5, "effective_density_of_conduction_states_at_300_K_per_cm3": 7.4e+20, "conduction_bottom_at": "zone-boundary point k = (0, 0.5, −0.5)", "distance_to_the_next_conduction_band_eV": 0.04, "hole_mass_mₑ": 13, "hole_masses_by_direction_mₑ": {"at 18° from a": 6.2, "at 18° from [011]": 17, "at 27° from [01−1]": "over 50"}, "hole_density_of_states_mass_mₑ": 7.6, "effective_density_of_valence_states_at_300_K_per_cm3": 5.3e+20, "valence_top_at": "Γ", "distance_to_the_next_valence_band_eV": 0.17}, "structure": {"cell": {"a": 9.053, "b": 9.253, "c": 10.009, "alpha": 99.59, "beta": 101.59, "gamma": 112.79}, "sites": [["C", "2i", 0.0183, 0.3365, 0.3836], ["C", "2i", 0.0391, 0.4335, 0.2907], ["C", "2i", 0.1361, 0.3937, 0.5148], ["C", "2i", 0.1305, 0.2295, 0.9258], ["C", "2i", 0.1758, 0.5869, 0.3278], ["C", "2i", 0.1988, 0.1133, 0.8667], ["C", "2i", 0.2703, 0.0467, 0.4431], ["C", "2i", 0.2746, 0.5441, 0.5537], ["C", "2i", 0.2712, 0.3927, 0.0198], ["C", "2i", 0.293, 0.6405, 0.4596], ["C", "2i", 0.2937, 0.9499, 0.3642], ["C", "2i", 0.2984, 0.0724, 0.9853], ["C", "2i", 0.3196, 0.8323, 0.2672], ["C", "2i", 0.3947, 0.3629, 0.1186], ["C", "2i", 0.4055, 0.2208, 0.1036], ["C", "2i", 0.4602, 0.7634, 0.7744], ["C", "2i", 0.4798, 0.5205, 0.7474], ["H", "2i", 0.0513, 0.1739, 0.9901], ["H", "2i", 0.0918, 0.7783, 0.6428], ["H", "2i", 0.0518, 0.2499, 0.8403], ["H", "2i", 0.0955, 0.0015, 0.795], ["H", "2i", 0.2228, 0.466, 0.0781], ["H", "2i", 0.2127, 0.9819, 0.0259], ["H", "2i", 0.2553, 0.135, 0.5157], ["H", "2i", 0.2802, 0.1694, 0.8042], ["H", "2i", 0.3203, 0.8635, 0.167], ["H", "2i", 0.3336, 0.4666, 0.9549], ["H", "2i", 0.401, 0.7573, 0.4917], ["H", "2i", 0.3731, 0.0162, 0.9457], ["H", "2i", 0.44, 0.831, 0.3102], ["O", "2i", 0.1855, 0.6716, 0.2294], ["O", "2i", 0.4119, 0.8644, 0.7511], ["O", "2i", 0.4549, 0.3821, 0.6956], ["N", "2i", 0.3941, 0.6032, 0.6874], ["Cl", "2i", 0.1065, 0.6315, 0.8737], ["F", "2i", 0.1122, 0.304, 0.6081]], "relaxed_in": "r²SCAN+rVV10", "starting_structure": "a measured one from the Crystallography Open Database"}, "ground_state": {"method": "r²SCAN+rVV10", "program": "dft", "energy_above_hull_meV_per_atom": 336, "magnetic_order": "none"}, "notes_on_the_results": {"notes": ["Electrons, whose edge lies at the zone-boundary point k = (0, 0.5, −0.5): 4.45 mₑ at 2° from b, 62 at 24° from a and 160 at 12° from the normal to the ab plane, with a harmonic mean of 12.1. Their density-of-states mass, with all bands and valleys, is 9.52 mₑ. At the edge's own wavevector, the next band lies 0.24 eV higher. Among the states within 0.1 eV of the edge, that vertical distance falls to about 0.04 eV.", "Holes, whose edge lies at Γ: 6.22 mₑ at 18° from a, 16.9 at 18° from [011] and 78 at 27° from [01−1], with a harmonic mean of 12.9. Their density-of-states mass, with all bands and valleys, is 7.63 mₑ. At the edge's own wavevector, the next band lies 0.29 eV lower. Among the states within 0.1 eV of the edge, that vertical distance falls to about 0.17 eV.", "The remaining notes are on the crystal's structure and ground state.", "Its volume ends 7% smaller than in the measured structure from which it began. The calculation leaves out thermal and zero-point expansion.", "In our tests on crystals of molecules, so narrow a gap in r²SCAN+rVV10 was typically 25 to 40% narrower than HSE06's, which may itself be too narrow."], "on_the_method": {"known_error": "We have no test on crystals of molecules or on bands as narrow as its electrons' and holes', whose masses depend strongly on the functional, and whose real carriers often hop as small polarons."}}, "run_times": {"this_property": ["r²SCAN+rVV10 single point with band energies, 4 runs (72 atoms, 18 k-points): from 20 s (bands at 42 k-points) to 3.9 min (bands at 320 k-points) on 16 vCPUs, summing to 7.4 min.", "BoltzTraP2, band interpolation and Boltzmann transport (72 atoms, 4 bands, 292 irreducible k-points): 2 s on 4 vCPUs (Intel Xeon).", "Together these used 2.0 vCPU-hours."]}}